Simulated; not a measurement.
{"formula": "Pd2Cu9Au", "space_group": "P4/mmm", "property": "electric field gradients and quadrupole couplings", "method": {"name": "r²SCAN", "program": "our DFT code", "known_error": "These runs use's own PAW data, which differ from the ground state's."}, "notes": ["The gradients are for atoms at rest. Vzz is the tensor's principal value of largest size. A coupling is the size of eQVzz/h, for the isotope's tabulated quadrupole moment Q (Stone, IAEA, INDC(NDS)-0833, 2021). A site's number counts its element's sites in the structure's order.", "Spin–orbit coupling is left out, which can move the gradients at and beside Au. In our tests it moved some heavy elements' by next to nothing, and Bi's in Bi₂Se₃ by over half."], "caution": "Some of these results are doubtful; see the notes after them.", "structure": {"cell": {"a": 3.694, "c": 11.066}, "sites": [["Pd", "2g", 0, 0, 0.3352], ["Cu", "1c", 0.5, 0.5, 0], ["Cu", "2e", 0, 0.5, 0.5], ["Cu", "2h", 0.5, 0.5, 0.3358], ["Cu", "4i", 0, 0.5, 0.171], ["Au", "1a", 0, 0, 0]], "relaxed_in": "r²SCAN", "starting_structure": "a calculated one from the Alexandria database"}, "values": {"sites": {"Pd": {"Vzz_1e21_V_per_m2": -0.05, "asymmetry": 0.0, "isotope": "105Pd", "quadrupole_coupling_size_MHz": 0.756, "highest_NQR_line_MHz": 0.227}, "Cu1": {"Vzz_1e21_V_per_m2": 1.68, "asymmetry": 0.0, "isotope": "63Cu", "quadrupole_coupling_size_MHz": 8.92, "highest_NQR_line_MHz": 4.46}, "Cu2": {"Vzz_1e21_V_per_m2": 2.78, "asymmetry": 0.01, "isotope": "63Cu", "quadrupole_coupling_size_MHz": 14.8, "highest_NQR_line_MHz": 7.4}, "Cu3": {"Vzz_1e21_V_per_m2": 2.81, "asymmetry": 0.0, "isotope": "63Cu", "quadrupole_coupling_size_MHz": 14.9, "highest_NQR_line_MHz": 7.47}, "Cu4": {"Vzz_1e21_V_per_m2": 2.27, "asymmetry": 0.03, "isotope": "63Cu", "quadrupole_coupling_size_MHz": 12.1, "highest_NQR_line_MHz": 6.04}, "Au": {"Vzz_1e21_V_per_m2": -1.41, "asymmetry": 0.0, "Vzz_axis": "along c", "isotope": "197Au", "quadrupole_coupling_size_MHz": 18.7, "highest_NQR_line_MHz": 9.33}}}, "ground_state": {"method": "r²SCAN", "program": "our DFT code", "energy_above_hull_meV_per_atom": 1, "magnetic_order": "none"}, "notes_on_the_results": {"notes": ["At Au, a coarser mesh of k-points changes the gradient by 24%.", "By Löwdin's projections in our DFT code, Au's d orbitals hold 9.73 electrons, and dxy + dx²−y² − (dxz + dyz)/2 − dz² is 0.00, with z along the axis of Vzz. These counts move charge from anions to cations, so they compare only between sites with like neighbours, and to about 0.03 electron. A positive imbalance makes Vzz more positive, but uneven p orbitals, which aren't counted, often outweigh it.", "The gradient at Pd is what is left of large parts that cancel. In our repeats of gradients over 0.3 × 10²¹ V/m² that passed our other checks, our DFT code's and VASP's sizes differed by over a quarter at 3 of 36 sites of Pd.", "The gradient at Au is less sure than the known error says. Those of linear gold(I) were 11 to 38% too small, and those of square-planar gold(III) up to 1.9 mm/s off, most of all where the measured one is near zero.", "At Pd, Cu1, Cu2, Cu3 and Cu4, a coarser mesh of k-points may change the gradient by up to a quarter, or by 0.04 × 10²¹ V/m² where it is small."]}, "run_times": {"this_property": ["Our DFT code, r²SCAN single point with electric field gradients (12 atoms, 1,152 k-points): 75 s on 4 vCPUs (Intel Xeon).", "Our DFT code, r²SCAN single point with electric field gradients on a coarser k-mesh as a check (12 atoms, 588 k-points): 33 s on 4 vCPUs (Intel Xeon).", "Our DFT code, r²SCAN single point (12 atoms, 588 k-points): 58 s on 4 vCPUs (AMD EPYC).", "Together these used 11 vCPU-minutes."]}}